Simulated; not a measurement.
{"formula": "AgInSe2", "space_group": "I-42d", "property": "an insulator's onset of absorption, refractive index and limiting solar efficiency", "method": {"name": "an absorption spectrum, starting from the crystal as relaxed in r²SCAN+rVV10", "program": "dft", "settings": {"gap": "own", "wavelength": 589, "thickness": 500}, "run_in": "r²SCAN+rVV10", "by_quantity": ["optical gap: r²SCAN+rVV10 with independent particles and r²SCAN+rVV10's gap, where absorption reaches 1 per μm", "birefringence: r²SCAN+rVV10 with independent particles and r²SCAN+rVV10's gap, at long wavelengths; in size", "electronic permittivity: r²SCAN+rVV10 with independent particles and r²SCAN+rVV10's gap; a mean over directions", "refractive index: r²SCAN+rVV10 with independent particles and r²SCAN+rVV10's gap, at long wavelengths; a mean over directions"], "in_general": "Direct transitions are summed as independent particles, usually on r²SCAN's bands, and all are moved by one shift, to the chosen method's least direct gap. Excitons, local fields, phonons and spin–orbit coupling are left out. Abbe numbers are typically a quarter too high, and absorption near the edge is often only half the measured. The DFT code gives the shifted dielectric function and the gap's transitions, from few k-points, since it interpolates by k·p theory. Our own scripts work out the absorption, indices, Kane energy and a film's limiting efficiency under NREL's ASTM G173 spectrum."}, "structure": {"cell": {"a": 6.124, "c": 11.774}, "sites": [["Ag", "4a", 0, 0, 0], ["In", "4b", 0, 0, 0.5], ["Se", "8d", 0.2556, 0.25, 0.125]], "relaxed_in": "r²SCAN+rVV10", "starting_structure": "a measured one from the Crystallography Open Database"}, "values": {"photon_energy_at_which_absorption_reaches_1_per_μm_in_eV": 0.57, "height_of_the_onset_of_absorption_above_the_band_gap_in_eV": 0.21, "Kane_energy_of_the_transition_across_the_least_direct_gap_in_eV": 2.31, "spread_of_the_onset_of_absorption_between_polarisations_in_eV": 0.17, "absorption_coefficient_at_589_nm_in_per_μm": 11.24, "limiting_solar_efficiency_of_a_film_500_nm_thick_in_%": 7.4, "refractive_index_at_589_nm": 3.07, "refractive_index_at_589_nm_if_that_lies_below_the_direct_gap": null, "long-wave_refractive_index_by_independent_particles": 2.98, "electronic_permittivity_by_independent_particles": 8.9, "birefringence_at_589_nm": 0.09, "birefringence_at_589_nm_if_that_lies_below_the_direct_gap": null, "long-wave_birefringence_by_independent_particles": 0.031, "Abbe_number": null}, "notes_on_the_results": {"notes": ["Optical spectrum by independent particles, in the DFT code with r²SCAN+rVV10, without excitons, local fields, phonons or spin–orbit coupling. The least direct gap is the same as in r²SCAN+rVV10, 0.36 eV. That is also its band gap.", "The transition across r²SCAN+rVV10's least direct gap, at Γ, is allowed: its Kane energy 2|p|²/m is 2.31 eV, as a mean over polarisations (0.00 across c and 6.9 along c).", "Averaged over polarisations, absorption reaches 1 per μm (10⁴ cm⁻¹) at 0.57 eV, which is 0.21 eV above the band gap of 0.36 eV, and 10 per μm at 1.99 eV. At 589 nm (2.10 eV) it is 11 per μm.", "Some polarisation reaches 1 per μm at 0.43 eV, and at 0.61 eV all of them do, a spread of 0.17 eV. By axis, it is first reached at 0.61 eV across c and 0.43 eV along c.", "Up to 7 eV, the mean ε₂ has peaks of 5.9 at 2.5 eV, 5.5 at 3.3 eV, 7.7 at 4.9 eV and 8.9 at 6.3 eV.", "With the ions held, the mean permittivity is 8.90 in the static limit, for a long-wave index of 2.98 and a birefringence of 0.031. At 589 nm the mean refractive index is 3.07 (3.10 across c and 3.01 along c), with a birefringence of 0.090. That photon's energy lies above the direct gap, so the index there is the real part of a complex one, and can change fast with the wavelength. The mean index doesn't rise from 656 nm to 486, where it is 3.02 and 2.84, so it has no Abbe number.", "Sunlight (AM1.5G) offers 67.4 mA/cm² above the band gap of 0.36 eV, of which a film 500 nm thick on a mirror, with no reflection at its front, absorbs 63.1. With only the radiative loss of a perfect absorber with that gap, the film's efficiency would be 7.4%."]}, "run_times": {"this_calculation": ["r²SCAN+rVV10 single point with independent-particle optics, 2 runs (8 atoms, 147 k-points): 28 s (1 k-point for the optics, 11 empty bands) and 4.6 min (40 empty bands) on 4 vCPUs."]}}